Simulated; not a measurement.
{"property": "XPS core-level shifts at a defect", "host": "α-quartz SiO₂", "formula": "SiO2", "space_group": "P3_221", "defect": "N on a site of O next to an interstitial H", "symbol": "N_O–H_i(0)", "charge": 0, "series": ["Core-level shifts of N in α-quartz SiO₂", "Core-level shifts of the host's atoms around a guest on a site of O next to an interstitial H in α-quartz SiO₂"], "method": "Every value is calculated by DFT, and not measured, in the plane-wave PAW program VASP 6.6.1. The cell has 144 sites, on a lattice from r²SCAN in our DFT code, with one mean-value k-point, a cutoff of 410 eV and the PAW files H, N, O and Si_GW. The start is the lowest state of this charge in an earlier search of many sites, shapes and spins, in r²SCAN and HSE06. Its relaxation is in the meta-GGA r²SCAN, as a closed shell. That state's bonds, charges and core levels are used to choose at most three atoms, within 5.5 Å of the defect. On that structure, r²SCAN, the screened hybrid HSE06 and the GGA PBEsol give each one's binding energy as the difference of two total energies (ΔSCF), without and with a whole core hole. Its electron leaves the cell, the valence electrons relax, and the atoms and the other core electrons are held. The hole has no spin, and there is no spin–orbit coupling. Such an energy holds a constant of the PAW file, so only its shift is given, from a reference in the same supercell. Our own code aligns each cell with the perfect one by its far atoms' core levels, and takes out the potential of a charged defect's images, as Kumagai and Oba's point charges (Phys. Rev. B 89, 195205) in the crystal's calculated static permittivity. Bader charges are from critic2, with the smooth valence density summed in the whole density's basins, so they can differ from all-electron ones. The warm-ups start from neutral atoms' density, which in a charged cell draws a harmless warning from VASP's mixer (BRMIX).", "definitions": "A positive shift is to a higher binding energy. It's that between two peaks of one sample, with one Fermi level, in the limit of few defects. A defect that moves the Fermi level also moves all the peaks together, which isn't counted. A charged defect's own potential is counted, with no screening by free carriers or by a nearby defect of the other sign. The initial-state part is from the Kohn–Sham core level in the ground state, and the screening part is the rest, which is negative where the electrons screen the hole better than at the reference. The final state is the one that an SCF with a closed shell reached, and there are no satellites, widths or intensities. Few atoms lie beside a dilute defect, so a shift doesn't show that its peak could be seen. A small v is a vacancy.", "lab_check": "This method missed its lab check, whose mark was a mean miss of 25%. On 36 shifts of a host's atom with one or two known bonds changed, r²SCAN's mean miss was 0.63 eV, or 56% of the measured shifts' mean size (59% in HSE06 and 52% in PBEsol). Of the 34 that were measured at 0.3 eV or more, it gave 33 the right sign and 1 almost no shift, but it gave the smaller shift of Si–H in silicon the wrong sign. All are lines of O, C, Si, Ge or As, so no metal's line was checked, and none was measured at a lone defect in a bulk crystal. They are of the same bond at a surface, at an interface or in a film, where its strain, screening and charge differ. Our shift was too large in 13 of the 14 where our defect was charged (mostly O–H), and too small in 15 of the 22 where it was neutral. On 6 shifts between two forms of a guest, mostly in heavily doped or implanted samples, r²SCAN's mean miss was 2.55 eV (89%), with every sign right. Most of that miss is from two shifts in SiO₂ between forms of opposite charge, which it made about 2.5 times too large.", "known_error": "In our tests in r²SCAN, a cell about twice as large moved 35 shifts at 16 charged defects by a mean 0.02 eV (1.5% of their mean size) and at most 0.08, and 12 shifts at 6 neutral ones by a mean 0.04 eV (6%) and at most 0.15, at a deep defect in silicon. A cutoff of 600 eV with harder PAW files for the light elements moved 20 shifts by a mean 0.01 eV (0.7%). Like atoms' core levels in the perfect cells differ by up to 0.04 eV, and mostly by under 0.01, so a shift of under 0.1 eV means little. Searching 61 defects again, with three times the random moves, found a lower state at 7 of their 183 stable charges (4%).", "notes": ["H has no core level.", "In our tests on a few gas molecules, the frozen core of this PAW file for Si made Si 2p shifts about 10% larger than all-electron ΔSCF's in PySCF with bonds to F or Cl, and about 20% with bonds to O."], "lines": [{"line": "N 1s", "atom": "N2", "which": "the defect's own N", "neighbours_in_r²SCAN": "1 H at 1.02 Å and 2 Si at 1.69 to 1.70 Å", "Bader_charge_in_r²SCAN_e": -1.99, "against": "the line of N_O(-1) in the same crystal", "shift_eV": {"r²SCAN": 3.71, "HSE06": 3.73, "PBEsol": 3.54}, "agreement_between_methods": "The three methods agree on the sign. They span 0.19 eV, or 5% of their mean size.", "parts_in_r²SCAN_eV": {"initial_state": 3.2, "screening": 0.51}, "alignment_and_images_included_in_r²SCAN_eV": 0.75, "reference_sites_in_r²SCAN": [{"neighbours": "2 Si at 1.62 Å", "Bader_charge_e": -2.23}]}, {"line": "Si 2p", "atom": "Si3", "which": "the Si whose bonds the defect changes most, or one of several such, which is on or near a site of its own, 1.7 Å from the nearest part of the defect", "neighbours_in_r²SCAN": "3 O at 1.62 Å and 1 N at 1.69 Å", "Bader_charge_in_r²SCAN_e": 3.2, "against": "the line of Si in the perfect crystal", "shift_eV": {"r²SCAN": -0.46, "HSE06": -0.46, "PBEsol": -0.43}, "agreement_between_methods": "The three methods agree on the sign. They span 0.03 eV, or 7% of their mean size.", "parts_in_r²SCAN_eV": {"initial_state": -0.34, "screening": -0.12}, "alignment_and_images_included_in_r²SCAN_eV": 0.01, "reference_sites_in_r²SCAN": [{"neighbours": "4 O at 1.61 to 1.62 Å", "Bader_charge_e": 3.23}]}, {"line": "O 1s", "atom": "O5", "which": "of the O at and around the defect, the one with the largest initial-state shift, which is on or near a site of its own, 2.3 Å from the nearest part of the defect", "neighbours_in_r²SCAN": "2 Si at 1.62 Å", "Bader_charge_in_r²SCAN_e": -1.62, "against": "the line of O in the perfect crystal", "shift_eV": {"r²SCAN": 0.15, "HSE06": 0.15, "PBEsol": 0.16}, "agreement_between_methods": "The three methods agree on the sign. They span 0.01 eV, or 7% of their mean size.", "parts_in_r²SCAN_eV": {"initial_state": 0.22, "screening": -0.07}, "alignment_and_images_included_in_r²SCAN_eV": 0.01, "reference_sites_in_r²SCAN": [{"neighbours": "2 Si at 1.61 to 1.62 Å", "Bader_charge_e": -1.62}]}], "structure_in_r²SCAN": {"shape": "One H lies between the sites, with 1 N at 1.02 Å, 2 Si at 2.25 to 2.29 Å and 3 O at 2.30 to 2.64 Å. One N lies on a 2-fold site of O, with 1 H at 1.02 Å and 2 Si at 1.69 to 1.70 Å. Those two atoms are 1.02 Å apart.", "largest_force_eV_per_Å": 0.02, "triplet_above_the_closed_shell_at_this_structure_and_k_point_eV": 6.58, "nearest_and_most_shifted_atoms": {"columns": "atom, x, y and z (Å from the defect's middle), Bader charge (e), and initial-state shift (eV; N 1s, O 1s and Si 2p) from its own site in the perfect crystal, or for one of the defect's own atoms from its reference", "rows": ["H1 0.061 -0.505 0.033 +0.48 –", "N2 -0.061 0.505 -0.033 -1.99 +3.20", "Si3 -1.554 0.949 0.629 +3.20 -0.34", "Si4 0.966 1.208 -1.185 +3.20 -0.32", "O5 -0.073 -2.741 -0.473 -1.62 +0.22", "O6 -2.175 -0.406 1.261 -1.62 -0.09", "O7 1.035 -2.186 1.823 -1.62 +0.12", "O8 1.098 0.188 -2.442 -1.62 -0.11", "O9 0.367 2.611 -1.719 -1.61 -0.02", "O10 -2.544 1.539 -0.513 -1.62 -0.16", "O11 2.441 1.476 -0.560 -1.62 -0.11", "O12 -1.446 2.071 1.792 -1.62 -0.11", "Si13 0.951 -3.303 0.656 +3.23 +0.12", "O14 -2.049 -1.636 -1.782 -1.62 +0.04", "O15 2.877 -0.413 1.274 -1.62 +0.02", "Si16 1.973 -1.034 2.463 +3.23 +0.05"]}, "references": {"N_O(-1)": "One N lies on a 2-fold site of O, with 2 Si at 1.62 Å."}, "primitive_cell_Å": ["4.9192 0.0000 0.0000", "-2.4596 4.2602 0.0000", "0.0000 0.0000 5.4160"], "supercell_matrix": [[-2, 1, 0], [-2, -3, 0], [2, 1, 2]], "nearest_image_Å": 13}, "run_times": ["r²SCAN relaxation in VASP, with core levels and a triplet's single point, 2 runs (144 to 145 atoms): 804 to 1,890 s each on 16 vCPUs (AMD EPYC).", "r²SCAN relaxation of the perfect cell in VASP, with core levels and Bader charges (144 atoms): 271 s on 16 vCPUs (Intel Xeon).", "r²SCAN single point in VASP, and its Bader charges in critic2, 3 runs (144 to 145 atoms): 145 to 262 s each on 16 vCPUs (AMD EPYC).", "r²SCAN single points without a core hole and with each, in VASP, from a semilocal warm-up, 4 runs (144 to 145 atoms): 248 to 726 s each on 16 vCPUs (AMD EPYC, Intel Xeon).", "HSE06 single point without a core hole, in VASP, from a semilocal warm-up, 3 runs (144 to 145 atoms): 331 to 748 s each on 16 vCPUs (AMD EPYC).", "HSE06 single point with a core hole, in VASP, from a semilocal warm-up, 6 runs (144 to 145 atoms): 411 to 1,044 s each on 16 vCPUs (AMD EPYC, Intel Xeon).", "PBEsol single points without a core hole and with each, in VASP, from a semilocal warm-up, 4 runs (144 to 145 atoms): 152 to 234 s each on 16 vCPUs (AMD EPYC, Intel Xeon).", "PBEsol single point without a core hole, in VASP, from a semilocal warm-up (144 atoms): 74 s on 16 vCPUs (Intel Xeon)."]}